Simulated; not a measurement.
{"formula": "BaAu4In2Ga", "space_group": "R-3m", "property": "plasma frequency and Fermi velocity", "method": {"name": "r²SCAN", "program": "The DFT code and BoltzTraP2 26.3.1", "known_error": "In our tests on 28 metals, its plasma frequencies missed the measured ones by 13% in the median and were mostly too high, most of all in the magnets Fe and FeSn, at 1.7 and 2.6 times the measured."}, "notes": ["BoltzTraP2 interpolated the bands from 319 irreducible k-points. The sums over the Fermi surface are at 300 K, without spin–orbit coupling. The plasma frequency is Drude's, unscreened. All electrons are taken to have one mean free path λ, which isn't calculated. Correlations that make electrons heavier are left out."], "structure": {"cell": {"a": 4.65, "c": 29.829}, "sites": [["Ba", "3a", 0, 0, 0], ["Au", "6c", 0, 0, 0.1445], ["Au", "6c", 0, 0, 0.4068], ["In", "6c", 0, 0, 0.2434], ["Ga", "3b", 0, 0, 0.5]], "relaxed_in": "r²SCAN", "starting_structure": "a calculated one from the Alexandria database"}, "values": {"plasma_frequency_eV": 5.01, "rms_fermi_velocity_1e5_m_per_s": 8.6, "resistivity_times_mean_free_path_1e-16_ohm_m2": 17.6, "lowest_plasma_frequency_eV": 2.3, "highest_plasma_frequency_eV": 5.91, "resistivity_times_mean_free_path_along_best_axis_1e-16_ohm_m2": 13.0, "resistivity_times_mean_free_path_along_worst_axis_1e-16_ohm_m2": 60.1}, "ground_state": {"method": "r²SCAN", "program": "dft", "energy_above_hull_meV_per_atom": 125, "magnetic_order": "none"}, "notes_on_the_results": {"notes": ["The plasma frequency is 5.91 eV in the ab plane and 2.30 along c, with a root mean square of 5.01. On their own k-mesh, these sums have 0.30 states per eV and atom at the Fermi level.", "The resistivity times λ is 13.0 × 10⁻¹⁶ Ω m² in the ab plane and 60.1 along c, with a harmonic mean of 17.6."]}, "run_times": {"this_property": ["r²SCAN single point with band energies (8 atoms, 338 k-points, bands at 50 k-points): 27 s on 4 vCPUs (Intel Xeon).", "r²SCAN single point with band energies, 4 runs (8 atoms, 338 k-points): from 16 s (bands at 319 k-points) to 44 s (bands at 320 k-points) on 16 vCPUs, summing to 1.8 min.", "BoltzTraP2, band interpolation and Boltzmann transport, 3 runs (8 atoms, 5 bands): from 5 s (50 irreducible k-points) to 7 s (319 irreducible k-points) on 4 vCPUs (AMD EPYC), summing to 18 s.", "Together these used 32 vCPU-minutes."]}}